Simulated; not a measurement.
{"formula": "Zr3Sb", "space_group": "I-4", "property": "electric field gradients and quadrupole couplings", "method": {"name": "r²SCAN", "program": "dft", "known_error": "In our tests on 74 crystals, 83 quadrupole couplings of various elements lay typically 10% from the measured ones, and within 25% four times in five, though small ones can be far off."}, "notes": ["The gradients are for atoms at rest. Vzz is the tensor's principal value of largest size. A coupling is the size of eQVzz/h, for the isotope's tabulated quadrupole moment Q (Stone, IAEA, INDC(NDS)-0833, 2021). A site's number counts its element's sites in the structure's order.", "Spin–orbit coupling is left out, which can move the gradients at and beside Sb. In our tests it moved some heavy elements' by next to nothing, and Bi's in Bi₂Se₃ by over half."], "caution": "Some of these results are doubtful; see the notes after them.", "structure": {"cell": {"a": 11.403, "c": 5.71}, "sites": [["Zr", "8g", 0.0257, 0.1423, 0.2243], ["Zr", "8g", 0.0804, 0.6063, 0.039], ["Zr", "8g", 0.1835, 0.7158, 0.4881], ["Sb", "8g", 0.0362, 0.21, 0.7217]], "relaxed_in": "r²SCAN", "starting_structure": "a calculated one from the Materials Project"}, "values": {"sites": {"Zr1": {"Vzz_1e21_V_per_m2": -7.26, "asymmetry": 0.41, "isotope": "91Zr", "quadrupole_coupling_size_MHz": 30.9, "highest_NQR_line_MHz": 9.0}, "Zr2": {"Vzz_1e21_V_per_m2": -5.46, "asymmetry": 0.91, "isotope": "91Zr", "quadrupole_coupling_size_MHz": 23.3, "highest_NQR_line_MHz": 6.24}, "Zr3": {"Vzz_1e21_V_per_m2": -5.22, "asymmetry": 0.37, "isotope": "91Zr", "quadrupole_coupling_size_MHz": 22.2, "highest_NQR_line_MHz": 6.49}, "Sb": {"Vzz_1e21_V_per_m2": 5.54, "asymmetry": 0.08, "Vzz_axis": "at 80° to its shortest bond (to Zr)", "isotope": "121Sb", "quadrupole_coupling_size_MHz": 72.7, "highest_NQR_line_MHz": 21.8}}}, "ground_state": {"method": "r²SCAN", "program": "dft", "energy_above_hull_meV_per_atom": 0, "magnetic_order": "none"}, "notes_on_the_results": {"notes": ["Among the atoms of Sb, Vzz lies along 4 different directions.", "By Löwdin's projections, Sb's p orbital along the axis of Vzz holds 1.25 electrons, and the two across it 1.27 each on average. These counts move charge from anions to cations, so they compare only between sites with like neighbours, and to about 0.03 electron. In our tests an imbalance of under 0.2 electron followed the gradient poorly.", "At Zr1, Zr2 and Zr3, a coarser mesh of k-points may change the gradient by up to a quarter, or by 0.04 × 10²¹ V/m² where it is small.", "Where the asymmetry is near 1, Vzz's sign and axis say little.", "The remaining notes are on the crystal's structure and ground state.", "Only estimates put some other structures of this formula higher, so one may still be lower. They rest partly on a stored DFT result in the DFT code's r²SCAN+rVV10, shifted by a fit to the scale of the DFT code's r²SCAN, and partly on a structure that a learned potential relaxed, and DFT didn't."]}, "run_times": {"this_property": ["r²SCAN single point with electric field gradients, 2 runs (16 atoms): 18 s (320 k-points) and 29 s (648 k-points) on 16 vCPUs (AMD EPYC).", "r²SCAN single point (16 atoms, 320 k-points): 30 s on 16 vCPUs (AMD EPYC).", "Together these used 21 vCPU-minutes."]}}